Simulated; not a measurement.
{"series": "Competing phases: rutile TiO₂ with 1 M for Ti and 1 Ta for Ti in 16 formula units, in the lowest arrangement found, stress-free", "what_changes": "M", "about": "These values are gathered from the members' own records, and the series may have further members that aren't given here. A pair of members is compared in the methods that have both. The methods disagree on it if two put it in opposite orders, each by more than any stated margin, and it's otherwise too close to tell if one is within that margin. Signs are counted likewise. A percentage is null where the mean size is within the margin. Agreement between methods doesn't show that they're right.", "quantities": [{"quantity": "the anatase phase's energy over the rutile one's, in meV per formula unit", "methods_and_checks": ["DFT in VASP at 0 K, in small ordered cells, from structures that the learned potential PET-MAD proposed. Each functional has its own relaxations, but for HSE06, which is on the r²SCAN+rVV10 structures. Of the checks against measurements that bear on such cells, r²SCAN+rVV10 passed none and missed 1, as the members' records say. A doped cell is one arrangement in one shape of cell, either of which can decide the sign of a change. Every method here puts undoped anatase, brookite and α-PbO₂-type TiO₂ below rutile, though all three are measured to lie above it."], "members": [{"member": "Al", "r²SCAN+rVV10": 12.4, "PBEsol": -46.6, "LDA": -17.2, "HSE06": -77.4}, {"member": "B", "r²SCAN+rVV10": 16.2, "PBEsol": -37.7, "LDA": -9.9, "HSE06": -66.3}, {"member": "Bi", "r²SCAN+rVV10": 20.2, "PBEsol": -41.0, "LDA": -7.7, "HSE06": -78.3}, {"member": "Dy", "r²SCAN+rVV10": 8.8, "PBEsol": -52.2, "LDA": -22.1, "HSE06": -85.6}, {"member": "Er", "r²SCAN+rVV10": 7.7, "PBEsol": -52.7, "LDA": -22.6, "HSE06": -85.4}, {"member": "Ga", "r²SCAN+rVV10": 14.9, "PBEsol": -45.6, "LDA": -16.1, "HSE06": -76.8}, {"member": "Gd", "r²SCAN+rVV10": 10.8, "PBEsol": -50.6, "LDA": -19.6, "HSE06": -85.7}, {"member": "In", "r²SCAN+rVV10": 19.7, "PBEsol": -40.9, "LDA": -11.5, "HSE06": -73.1}, {"member": "La", "note": "The rutile cell is partly rebuilt, since its framework has 1 bond that the ideal phase lacks. ", "r²SCAN+rVV10": 0.8, "PBEsol": -59.2, "LDA": -25.4, "HSE06": -101.2}, {"member": "Lu", "r²SCAN+rVV10": 5.9, "PBEsol": -54.0, "LDA": -25.2, "HSE06": -85.9}, {"member": "Nd", "note": "The rutile cell is partly rebuilt, since its framework has 2 bonds that the ideal phase lacks. ", "r²SCAN+rVV10": 8.2, "PBEsol": -53.1, "LDA": -20.3, "HSE06": -90.2}, {"member": "Sc", "r²SCAN+rVV10": 4.0, "PBEsol": -56.0, "LDA": -27.8, "HSE06": -87.0}, {"member": "Y", "r²SCAN+rVV10": 9.7, "PBEsol": -51.5, "LDA": -21.8, "HSE06": -83.7}], "agreement": {"margin": 1.5, "all methods": {"on_each_member's_sign": {"agree": 0, "disagree": 12, "too_close_to_tell": 1}, "on_each_pair's_order": {"agree": 51, "disagree": 9, "too_close_to_tell": 18}}, "PBEsol against r²SCAN+rVV10": {"on_each_member's_sign": {"agree": 0, "disagree": 12, "too_close_to_tell": 1}, "on_each_pair's_order": {"agree": 64, "disagree": 2, "too_close_to_tell": 12}, "mean_difference": -60.0, "mean_absolute_difference_as_percent_of_the_mean_size": 560.2, "mean_absolute_difference_in_changes_between_members_as_percent_of_their_mean_size": 25.2}, "LDA against r²SCAN+rVV10": {"on_each_member's_sign": {"agree": 0, "disagree": 12, "too_close_to_tell": 1}, "on_each_pair's_order": {"agree": 64, "disagree": 2, "too_close_to_tell": 12}, "mean_difference": -29.7, "mean_absolute_difference_as_percent_of_the_mean_size": 277.5, "mean_absolute_difference_in_changes_between_members_as_percent_of_their_mean_size": 31.7}, "HSE06 against r²SCAN+rVV10": {"on_each_member's_sign": {"agree": 0, "disagree": 12, "too_close_to_tell": 1}, "on_each_pair's_order": {"agree": 55, "disagree": 4, "too_close_to_tell": 19}, "mean_difference": -93.5, "mean_absolute_difference_as_percent_of_the_mean_size": 872.9, "mean_absolute_difference_in_changes_between_members_as_percent_of_their_mean_size": 78.4}}}, {"quantity": "the α-PbO₂-type phase's energy over the rutile one's, in meV per formula unit", "methods_and_checks": ["DFT in VASP at 0 K, in small ordered cells, from structures that the learned potential PET-MAD proposed. Each functional has its own relaxations, but for HSE06, which is on the r²SCAN+rVV10 structures. Of the checks against measurements that bear on such cells, r²SCAN+rVV10 passed none and missed 1, as the members' records say. A doped cell is one arrangement in one shape of cell, either of which can decide the sign of a change. Every method here puts undoped anatase, brookite and α-PbO₂-type TiO₂ below rutile, though all three are measured to lie above it."], "members": [{"member": "Al", "r²SCAN+rVV10": -18.3, "PBEsol": -15.5, "LDA": -21.9, "HSE06": -0.8}, {"member": "B", "r²SCAN+rVV10": -10.1, "PBEsol": -5.8, "LDA": -12.8, "HSE06": 7.7}, {"member": "Bi", "note": "The α-PbO₂-type cell ends in another form in the LDA than in r²SCAN+rVV10 and PBEsol, so their values are for different structures, in which some distances differ by about 0.7 Å or more, even at one volume. The α-PbO₂-type cell is partly rebuilt, since in the LDA its framework has 3 bonds that the ideal phase lacks.", "r²SCAN+rVV10": -49.4, "PBEsol": -40.3, "LDA": -52.3, "HSE06": -31.7}, {"member": "Dy", "r²SCAN+rVV10": -53.7, "PBEsol": -45.6, "LDA": -54.2, "HSE06": -35.0}, {"member": "Er", "r²SCAN+rVV10": -49.3, "PBEsol": -42.1, "LDA": -50.6, "HSE06": -30.9}, {"member": "Ga", "r²SCAN+rVV10": -24.1, "PBEsol": -20.8, "LDA": -27.1, "HSE06": -7.3}, {"member": "Gd", "note": "The α-PbO₂-type cell ends in another form in the LDA than in r²SCAN+rVV10 and PBEsol, so their values are for different structures, in which some distances differ by about 0.7 Å or more, even at one volume. The α-PbO₂-type cell is partly rebuilt, since in r²SCAN+rVV10 its framework has 2 bonds that the ideal phase lacks. The α-PbO₂-type cell is partly rebuilt, since in PBEsol its framework has 1 bond that the ideal phase lacks. The α-PbO₂-type cell is partly rebuilt, since in the LDA its framework has 3 bonds that the ideal phase lacks. ", "r²SCAN+rVV10": -57.6, "PBEsol": -49.0, "LDA": -61.1, "HSE06": -39.2}, {"member": "In", "r²SCAN+rVV10": -35.5, "PBEsol": -29.9, "LDA": -37.1, "HSE06": -18.1}, {"member": "La", "note": "The rutile cell is partly rebuilt, since its framework has 1 bond that the ideal phase lacks. The α-PbO₂-type cell is partly rebuilt, since its framework has 3 bonds that the ideal phase lacks.", "r²SCAN+rVV10": -73.3, "PBEsol": -62.8, "LDA": -80.4, "HSE06": -49.2}, {"member": "Lu", "r²SCAN+rVV10": -43.1, "PBEsol": -37.0, "LDA": -45.0, "HSE06": -25.6}, {"member": "Nd", "note": "The rutile cell is partly rebuilt, since its framework has 2 bonds that the ideal phase lacks. The α-PbO₂-type cell is partly rebuilt, since its framework has 3 bonds that the ideal phase lacks. ", "r²SCAN+rVV10": -67.8, "PBEsol": -58.8, "LDA": -72.7, "HSE06": -44.5}, {"member": "Sc", "r²SCAN+rVV10": -29.5, "PBEsol": -24.9, "LDA": -32.0, "HSE06": -12.5}, {"member": "Y", "r²SCAN+rVV10": -51.8, "PBEsol": -43.7, "LDA": -52.3, "HSE06": -32.9}], "agreement": {"margin": 1.5, "all methods": {"on_each_member's_sign": {"agree": 11, "disagree": 1, "too_close_to_tell": 1}, "on_each_pair's_order": {"agree": 76, "disagree": 1, "too_close_to_tell": 1}}, "PBEsol against r²SCAN+rVV10": {"on_each_member's_sign": {"agree": 13, "disagree": 0}, "on_each_pair's_order": {"agree": 77, "disagree": 0, "too_close_to_tell": 1}, "mean_difference": 6.72, "mean_absolute_difference_as_percent_of_the_mean_size": 15.5, "mean_absolute_difference_in_changes_between_members_as_percent_of_their_mean_size": 13.0}, "LDA against r²SCAN+rVV10": {"on_each_member's_sign": {"agree": 13, "disagree": 0}, "on_each_pair's_order": {"agree": 76, "disagree": 0, "too_close_to_tell": 2}, "mean_difference": -2.77, "mean_absolute_difference_as_percent_of_the_mean_size": 6.4, "mean_absolute_difference_in_changes_between_members_as_percent_of_their_mean_size": 9.1}, "HSE06 against r²SCAN+rVV10": {"on_each_member's_sign": {"agree": 11, "disagree": 1, "too_close_to_tell": 1}, "on_each_pair's_order": {"agree": 76, "disagree": 0, "too_close_to_tell": 2}, "mean_difference": 18.7, "mean_absolute_difference_as_percent_of_the_mean_size": 43.2, "mean_absolute_difference_in_changes_between_members_as_percent_of_their_mean_size": 10.0}}}]}